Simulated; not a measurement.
{"formula": "Ca2Au5Zn4", "space_group": "Immm", "property": "Bader charges", "method": {"name": "r²SCAN, with Bader's analysis of the density", "program": "our DFT code", "known_error": "In our tests on over 100 crystals, our DFT code's and VASP's mean charges of an element differed by 0.01 e in the median, and by about 0.3 e at most, in perchlorates, where our DFT code's match a calculation with all the electrons."}, "notes": ["Sites are numbered by element in the order of the structure's list, and are given only where an element's atoms differ by 0.05 e or more.", "A Bader charge is not an oxidation state: in a salt it's usually smaller, and in an alloy it also counts how the atoms share the space.", "Our own script averages the atoms' charges, and gives any maximum of the density on a bond between two like atoms of a non-metal or metalloid to those atoms.", "Electrons between the atoms, as in an electride, count as an atom's unless the density has a maximum there.", "The values leave out spin–orbit coupling."], "structure": {"cell": {"a": 5.54, "b": 8.315, "c": 9.53}, "sites": [["Ca", "4g", 0, 0.2493, 0], ["Au", "2b", 0, 0.5, 0.5], ["Au", "8m", 0.2489, 0, 0.2846], ["Zn", "8l", 0, 0.2574, 0.3348]], "relaxed_in": "r²SCAN", "starting_structure": "a calculated one from the Alexandria database"}, "values": {"mean_charges_e": {"Ca": 1.45, "Au": -0.79, "Zn": 0.27}, "charges_of_unlike_sites_e": {"Au1": -0.91, "Au2": -0.76}, "mean_basin_volumes_Å3": {"Ca": 14.7, "Au": 25.8, "Zn": 15.3}}, "ground_state": {"method": "r²SCAN", "program": "our DFT code", "energy_above_hull_meV_per_atom": 98, "magnetic_order": "none"}, "run_times": {"this_property": ["Our DFT code, r²SCAN single point with Bader charges (11 atoms, 500 k-points): 8 s on 16 vCPUs (AMD EPYC)."]}}